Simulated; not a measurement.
{"formula": "PbRe2O8", "space_group": "P31m", "property": "dielectric response", "method": {"name": "r²SCAN perturbation theory, at 0 K", "program": "dft", "known_error": "In our tests of r²SCAN on salts of Pb or Bi, without spin–orbit coupling, the static permittivity was typically 17% from the measured one and up to 68% (12 crystals), and no electronic permittivity under 10 was compared with a measurement."}, "notes": ["r²SCAN can greatly overstate the polar distortion of a salt of Pb or Bi, and the frequencies and the static permittivity may then be well off.", "The indices and the reflectance, at normal incidence, hold well below the gap and above the vibrations, and the polarisability is by Clausius and Mossotti's relation. A single permittivity is a mean over directions, and the single index and the reflectance follow from the mean electronic permittivity. The principal indices are listed lowest first, and the birefringence is their spread.", "Tensors have x along a and y in the plane of a and b, and a Born tensor is that of the atom at its site's listed position, with a row for each direction of the field. An element's sites are numbered in the structure's order.", "The listed frequencies are harmonic, at Γ and transverse, with each degenerate set given once. Stability away from Γ wasn't calculated.", "The static permittivity is for a cell that keeps its shape, so it leaves out any part from a piezoelectric strain.", "The remaining notes are on the crystal's structure and ground state.", "The gap in r²SCAN is typically 20 to 30% too narrow, by our tests.", "With spin–orbit coupling a gap in r²SCAN is usually too narrow, so it needn't be nearer the real one than the gap without."], "caution": "The crystal's structure or ground state is in some doubt; see the notes after the results.", "values": {"static_permittivity": 13.3, "electronic_permittivity": 3.64, "ionic_permittivity": 9.66, "refractive_index": 1.91, "principal_refractive_indices": [1.838, 1.943, 1.943], "birefringence": 0.105, "reflectance_below_the_gap": 0.098, "electronic_polarisability_Å3_per_formula_unit": 19.4, "static_permittivity_tensor": [[16.3, 0, 0], [0, 16.3, 0], [0, 0, 7.37]], "electronic_permittivity_tensor": [[3.77, 0, 0], [0, 3.77, 0], [0, 0, 3.38]], "born_charges_e": [{"site": "Pb1", "mean": 4.05, "tensor": [[4.34, 0, 0], [0, 4.34, 0], [0, 0, 3.45]]}, {"site": "Pb2", "mean": 4.04, "tensor": [[4.72, 0.3, 0], [-0.3, 4.72, 0], [0, 0, 2.67]]}, {"site": "Re1", "mean": 3.86, "tensor": [[3.94, 0, 0.31], [0, 3.8, 0], [-0.01, 0, 3.85]]}, {"site": "Re2", "mean": 3.87, "tensor": [[3.79, 0, 0.09], [0, 3.85, 0], [-0.11, 0, 3.99]]}, {"site": "O1", "mean": -1.72, "tensor": [[-3.22, 0, 1.27], [0, -0.59, 0], [0.89, 0, -1.37]]}, {"site": "O2", "mean": -1.08, "tensor": [[-0.48, 0, -0.19], [0, -0.37, 0], [-0.11, 0, -2.4]]}, {"site": "O3", "mean": -1.15, "tensor": [[-0.45, 0, -0.11], [0, -0.46, 0], [-0.1, 0, -2.55]]}, {"site": "O4", "mean": -1.43, "tensor": [[-3.17, 0, -0.5], [0, -0.45, 0], [-0.26, 0, -0.68]]}, {"site": "O5", "mean": -1.55, "tensor": [[-1.06, -1.19, -0.21], [-1.22, -2.86, -0.32], [-0.15, -0.18, -0.73]]}, {"site": "O6", "mean": -1.64, "tensor": [[-3.2, -0.2, -1.23], [-0.14, -0.57, -0.08], [-0.87, -0.05, -1.16]]}], "infrared_active_frequencies_cm-1": [35, 38, 41, 48, 56, 60, 61, 69, 74, 75, 78, 85, 106, 109, 124, 142, 153, 164, 169, 184, 189, 299, 305, 317, 325, 326, 330, 330, 334, 340, 342, 345, 347, 348, 349, 354, 356, 866, 883, 885, 885, 903, 931, 934, 943, 946, 987, 1003, 1004, 1010, 1012], "permittivity_that_each_adds": [0.05, 0.09, 0.24, 0.0, 0.08, 4.34, 0.2, 0.98, 0.67, 0.09, 1.16, 0.49, 0.05, 0.05, 0.05, 0.0, 0.0, 0.09, 0.04, 0.0, 0.01, 0.0, 0.04, 0.0, 0.02, 0.0, 0.01, 0.14, 0.0, 0.0, 0.0, 0.0, 0.0, 0.01, 0.02, 0.01, 0.01, 0.18, 0.34, 0.0, 0.0, 0.02, 0.06, 0.01, 0.01, 0.07, 0.0, 0.0, 0.0, 0.0, 0.0], "other_optical_frequencies_cm-1": [21, 52, 70, 90, 124, 152, 198, 301, 332, 347, 355, 868, 979], "highest_polar_longitudinal_frequency_cm-1": 1015}, "structure": {"cell": {"a": 11.362, "c": 4.65}, "sites": [["Pb", "1a", 0, 0, 0], ["Pb", "2b", "1/3", "2/3", 0.4539], ["Re", "3c", 0.2882, 0, 0.4886], ["Re", "3c", 0.6206, 0, 0.9864], ["O", "3c", 0.1426, 0, 0.6037], ["O", "3c", 0.2864, 0, 0.1209], ["O", "3c", 0.6154, 0, 0.6188], ["O", "3c", 0.7669, 0, 0.0894], ["O", "6d", 0.1446, 0.4335, 0.6031], ["O", "6d", 0.1473, 0.6235, 0.1018]], "relaxed_in": "r²SCAN", "starting_structure": "a calculated one from the Materials Project"}, "ground_state": {"method": "r²SCAN", "program": "dft", "energy_above_hull_meV_per_atom": 0, "magnetic_order": "none"}, "notes_on_the_results": {"notes": ["Of the 9.66 that the ions add to the mean permittivity, 4.34 comes from the vibration at 60 cm⁻¹ (kinetic energy 44% Re, 40% Pb and 17% O), 1.16 from that at 78 cm⁻¹ (43% Pb, 34% Re and 23% O) and 0.98 from that at 69 cm⁻¹ (65% Re, 24% O and 11% Pb). The lowest vibration that adds 0.1 or more is at 41 cm⁻¹ (65% Re, 21% O and 14% Pb), and adds 0.24. The polar vibrations' mean frequency, weighted by what each adds and taken over inverse squares, is 67 cm⁻¹.", "The lowest optical vibration's kinetic energy is 46% Re, 37% Pb and 17% O, and the highest one's 100% O.", "The remaining notes are on the crystal's structure and ground state.", "The ground state's band edges weren't searched for again with spin–orbit coupling, so its gap with that may be too wide."]}, "run_times": {"this_property": ["r²SCAN DFPT Γ-point phonons, permittivity and Born charges with their ground state (33 atoms, 20 k-points, further k-points of its own for the field's response): 3.4 min on 16 vCPUs (Intel Xeon)."]}}